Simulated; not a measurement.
{"formula": "BaY3F11", "space_group": "P-1", "property": "spin–orbit splittings at the band edges", "method": {"name": "r²SCAN with spin–orbit coupling", "program": "dft", "known_error": "In our tests on 11 semiconductors with no atom heavier than tellurium, r²SCAN's split-off energies were typically 5% under the measured ones (in Carrier and Wei, arXiv:cond-mat/0403409), while its gaps are usually too narrow, and its spin splittings have had only one test against measurement (Sakano et al., arXiv:1205.3005)."}, "notes": ["The bands, and so the gap, were made self-consistent with spin–orbit coupling, with no atom moved.", "The crystal has an inversion, which with time reversal keeps every level twofold, so no band's spins are split.", "Coordinates of k are in the reciprocal axes of the conventional cell.", "The remaining notes are on the crystal's structure and ground state.", "The gap of a halide in r²SCAN is typically 25 to 35% too narrow, by our tests."], "structure": {"cell": {"a": 7.677, "b": 8.075, "c": 8.125, "alpha": 80.97, "beta": 64.31, "gamma": 63.5}, "sites": [["Ba", "2i", 0.1884, 0.2525, 0.3407], ["Y", "2i", 0.2273, 0.2475, 0.7979], ["Y", "2i", 0.2702, 0.7682, 0.7079], ["Y", "2i", 0.3117, 0.7439, 0.1514], ["F", "2i", 0.0517, 0.6219, 0.3026], ["F", "2i", 0.0637, 0.0354, 0.2435], ["F", "2i", 0.0697, 0.7931, 0.0206], ["F", "2i", 0.1287, 0.5569, 0.792], ["F", "2i", 0.2267, 0.7151, 0.4657], ["F", "2i", 0.2696, 0.0414, 0.6142], ["F", "2i", 0.3236, 0.316, 0.9948], ["F", "2i", 0.3515, 0.916, 0.8903], ["F", "2i", 0.3972, 0.3121, 0.5042], ["F", "2i", 0.4264, 0.8957, 0.2651], ["F", "2i", 0.4878, 0.5654, 0.8441]], "relaxed_in": "r²SCAN", "starting_structure": "a calculated one from the Materials Project"}, "values": {"r²SCAN_gap_without_the_coupling_eV": 7.99, "r²SCAN_gap_with_the_coupling_eV": 7.99, "valence_top_at": "zone-boundary point k = (0, 0.5, 0)", "conduction_bottom_at": "Γ", "valence_spin_splitting_meV": 0, "valence_spin_splitting_coefficient_α_eV_Å": 0, "conduction_spin_splitting_meV": 0, "conduction_spin_splitting_coefficient_α_eV_Å": 0}, "ground_state": {"method": "r²SCAN", "program": "dft", "energy_above_hull_meV_per_atom": 48, "magnetic_order": "none"}, "notes_on_the_results": {"notes": ["Without the coupling, neither edge is a threefold level that lies clear of the other bands, so no split-off energy is given."]}, "run_times": {"this_property": ["r²SCAN+SOC single point with band energies (30 atoms, 3×3×3 k-mesh, with a search for the band edges over many further k-points): 35 s on 16 vCPUs (AMD EPYC)."]}}